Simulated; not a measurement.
{"formula": "Rb2Cu3InF12", "space_group": "C2/m", "property": "electric field gradients and quadrupole couplings", "method": {"name": "r²SCAN", "program": "dft", "known_error": "These runs use the DFT code's usual PAW data, as the ground state did."}, "notes": ["The gradients are for atoms at rest. Vzz is the tensor's principal value of largest size. A coupling is the size of eQVzz/h, for the isotope's tabulated quadrupole moment Q (Stone, IAEA, INDC(NDS)-0833, 2021). A site's number counts its element's sites in the structure's order.", "Spin–orbit coupling is left out, which can move the gradients at and beside In. In our tests it moved some heavy elements' by next to nothing, and Bi's in Bi₂Se₃ by over half.", "The gradients are those of the magnetic state, whose order, uneven filling of the orbitals or slight distortion can give a site a gradient or an asymmetry that the structure's symmetry forbids. Where it makes a site's atoms differ, the largest is given. An NQR line leaves out the hyperfine field of that order, which would split it.", "The remaining notes are on the crystal's structure and ground state.", "Without a U, r²SCAN can turn an insulating oxide or halide with moments into a metal.", "r²SCAN can give a metal moments that are too large, or that the real one lacks, and can choose the wrong order."], "caution": "Some of these results are doubtful; see the notes after them.", "structure": {"cell": {"a": 12.189, "b": 7.357, "c": 7.532, "beta": 124.97}, "sites": [["Rb", "4i", 0.3963, 0, 0.6669], ["Cu", "2a", 0, 0, 0], ["Cu", "4e", 0.25, 0.25, 0], ["In", "2c", 0, 0, 0.5], ["F", "4i", 0.1071, 0, 0.3703], ["F", "4i", 0.3091, 0, 0.0151], ["F", "8j", 0.1161, 0.2233, 0.6934], ["F", "8j", 0.1227, 0.1873, 0.059]], "relaxed_in": "r²SCAN", "starting_structure": "a calculated one from the Alexandria database"}, "values": {"sites": {"Rb": {"Vzz_1e21_V_per_m2": -3.33, "asymmetry": 0.12, "isotope": "87Rb", "quadrupole_coupling_size_MHz": 10.8, "highest_NQR_line_MHz": 5.39}, "Cu1": {"Vzz_1e21_V_per_m2": -21.5, "asymmetry": 0.02, "Vzz_axis": "at 89° to its shortest bond (to F)", "isotope": "63Cu", "quadrupole_coupling_size_MHz": 114, "highest_NQR_line_MHz": 57.1}, "Cu2": {"Vzz_1e21_V_per_m2": -15.0, "asymmetry": 0.25, "Vzz_axis": "towards a neighbouring F", "isotope": "63Cu", "quadrupole_coupling_size_MHz": 79.9, "highest_NQR_line_MHz": 40.3}, "In": {"Vzz_1e21_V_per_m2": -11.1, "asymmetry": 0.98, "isotope": "115In", "quadrupole_coupling_size_MHz": 207, "highest_NQR_line_MHz": 31.6}, "F1": {"Vzz_1e21_V_per_m2": 8.09, "asymmetry": 0.41}, "F2": {"Vzz_1e21_V_per_m2": 12.9, "asymmetry": 0.2}, "F3": {"Vzz_1e21_V_per_m2": 10.4, "asymmetry": 0.51}, "F4": {"Vzz_1e21_V_per_m2": 14.1, "asymmetry": 0.36}}}, "ground_state": {"method": "r²SCAN", "program": "dft", "energy_above_hull_meV_per_atom": 15, "magnetic_order": "antiferromagnetic", "kind_of_order_is_decided_in_this_method": false}, "notes_on_the_results": {"notes": ["By Löwdin's projections in the DFT code, Cu1's d orbitals hold 9.15 electrons, and dxy + dx²−y² − (dxz + dyz)/2 − dz² is −0.73, with z along the axis of Vzz; Cu2's d orbitals hold 8.95 electrons, and dxy + dx²−y² − (dxz + dyz)/2 − dz² is −0.35, with z along the axis of Vzz. These counts move charge from anions to cations, so they compare only between sites with like neighbours, and to about 0.03 electron. A positive imbalance makes Vzz more positive, but uneven p orbitals, which aren't counted, often outweigh it.", "At Rb, In, F1, F2, F3 and F4, a coarser mesh of k-points may change the gradient by up to a quarter, or by 0.04 × 10²¹ V/m² where it is small.", "Where the asymmetry is near 1, Vzz's sign and axis say little.", "The remaining notes are on the crystal's structure and ground state.", "The crystal's relaxation began in space group R-3m with 18 atoms in the primitive cell, and didn't keep that symmetry.", "Against the structure on which the magnetic orders were first compared, the lowest one's relaxation strains the crystal by up to 3.5% and shifts atoms by up to 0.30 Å."]}, "run_times": {"this_property": ["r²SCAN single point with electric field gradients (36 atoms, 196 k-points, spin-polarised): 74 s on 16 vCPUs (Intel Xeon).", "r²SCAN single point with electric field gradients on a coarser k-mesh as a check (36 atoms, 96 k-points, spin-polarised): 36 s on 16 vCPUs (Intel Xeon).", "r²SCAN single point (36 atoms, 75 k-points, spin-polarised): 29 s on 16 vCPUs (AMD EPYC).", "Together these used 37 vCPU-minutes."]}}